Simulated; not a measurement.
{"formula": "Mg3In2Sn2", "space_group": "C2/m", "property": "Bader charges", "method": {"name": "r²SCAN, with Bader's analysis of the density", "program": "our DFT code", "known_error": "In our tests on over 100 crystals, our DFT code's and VASP's mean charges of an element differed by 0.01 e in the median, and by about 0.3 e at most, in perchlorates, where our DFT code's match a calculation with all the electrons."}, "notes": ["A Bader charge is not an oxidation state: in a salt it's usually smaller, and in an alloy it also counts how the atoms share the space.", "Our own script averages the atoms' charges, and gives any maximum of the density on a bond between two like atoms of a non-metal or metalloid to those atoms.", "Electrons between the atoms, as in an electride, count as an atom's unless the density has a maximum there.", "The values leave out spin–orbit coupling.", "The remaining notes are on the crystal's structure and ground state.", "r²SCAN puts grey tin, the reference for Sn, about 0.1 eV per atom too far below white tin, the metal (against the real difference in Mehl et al., arXiv:2010.07168). So a metal's formation energy can be about 0.1 eV too high for each Sn atom, as our fit to measured intermetallics also finds, with a wide scatter. That changes its energy above the hull only where elemental Sn is a competing phase."], "structure": {"cell": {"a": 15.374, "b": 4.456, "c": 5.258, "beta": 96.32}, "sites": [["Mg", "2a", 0, 0, 0], ["Mg", "4i", 0.2674, 0, 0.2572], ["In", "4i", 0.0993, 0, 0.5451], ["Sn", "4i", 0.3692, 0, 0.814]], "relaxed_in": "r²SCAN", "starting_structure": "a calculated one from the Alexandria database"}, "values": {"mean_charges_e": {"Mg": 1.49, "In": -0.62, "Sn": -1.62}, "mean_basin_volumes_Å3": {"Mg": 8.0, "In": 33.7, "Sn": 43.8}}, "ground_state": {"method": "r²SCAN", "program": "our DFT code", "energy_above_hull_meV_per_atom": 87, "magnetic_order": "none"}, "run_times": {"this_property": ["Our DFT code, r²SCAN single point with Bader charges (7 atoms, 576 k-points): 10 s on 16 vCPUs (AMD EPYC)."]}}